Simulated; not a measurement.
{"formula": "Cu2ZnSnS4", "space_group": "I-4", "property": "Pockels effect", "method": {"name": "r²SCAN perturbation theory for χ⁽²⁾, the Raman tensors, the Born charges and the vibrations at Γ, in a clamped cell at 0 K and at low optical frequency", "program": "The DFT code, with our own scripts for combining those by Veithen, Gonze and Ghosez's formula", "known_error": "The error of these figures isn't known, since our tests against measurement counted no such run."}, "notes": ["Where copper's 3d shell is filled, it lies too high in r²SCAN, which tends to make the gap far too narrow, so the electrons' response may be several times too large.", "The values leave out spin–orbit coupling.", "The remaining notes are on the crystal's structure and ground state.", "r²SCAN puts Cu's and Ag's filled d levels too high, so such a compound's gap is typically 0.6 to 1.1 eV too narrow, and can close."], "caution": "Some of these results are doubtful; see the notes after them.", "structure": {"cell": {"a": 5.414, "c": 10.821}, "sites": [["Cu", "2a", 0, 0, 0], ["Cu", "2c", 0, 0.5, 0.25], ["Zn", "2b", 0, 0, 0.5], ["Sn", "2d", 0, 0.5, 0.75], ["S", "8g", 0.2423, 0.2642, 0.3791]], "relaxed_in": "r²SCAN", "starting_structure": "a measured one from the Crystallography Open Database"}, "values": {"largest_r_pm_per_V": null, "largest_n3r_pm_per_V": null, "largest_n3r_over_the_permittivity_along_the_field_pm_per_V": null}, "ground_state": {"method": "r²SCAN", "program": "dft", "energy_above_hull_meV_per_atom": 2, "magnetic_order": "none"}, "notes_on_the_results": {"notes": ["This run failed a check, so its figures are only in these notes, as calculated, and aren't given as values. In r²SCAN the least direct gap is only 0.48 eV, which is too small for us to rely on a response of third order.", "The electrons' response keeps r²SCAN's own gap, which is about 0.5 eV on its k-mesh, though a mesh can miss the band edges. The cell is clamped, as above its acoustic resonances, so the part that a piezoelectric strain adds is left out.", "r in pm/V, with its electrons' and its ions' parts in brackets, and x, y and z along a, b and c: r₆₃ = +3.85 (+2.47, +1.38), r₄₁ = +3.66 (+2.49, +1.17), r₅₁ = +0.83 (+0.39, +0.43), r₁₃ = +0.42 (+0.39, +0.02), and symmetry gives the rest.", "The largest coefficient for any polarisation of the light and direction of the field is 4.39 pm/V, for light polarised at θ = 56° from z and φ = 42° from x, and a field at θ = 53° from z and φ = 35° from x. The clamped permittivity along that field is 11.8.", "Of that coefficient, taken as positive, the electrons give +2.90 pm/V and the ions +1.49. The ions' largest parts come from the vibrations at 248 cm⁻¹ (+1.38 pm/V, with its kinetic energy 75% on S and 13% on Cu), 236 cm⁻¹ (+1.23 pm/V, with 73% on S and 18% on Cu) and 331 cm⁻¹ (−0.54 pm/V, with 83% on S and 17% on Sn).", "The electrons' refractive index n at low frequency is 3.053 for light polarised across c and 3.042 along it. A field E changes the refractive index n by −n³rE/2.", "The product n³r reaches 124 pm/V, for about the same light and field as r.", "The ratio of n³r to the clamped permittivity along the field reaches 10.5 pm/V, for about the same light and field as r."]}, "run_times": {"this_property": ["r²SCAN DFPT Raman tensors and χ⁽²⁾ with their ground state (8 atoms, 5×5×5 k-mesh, 1,200-point k-mesh for the field's response in a reduced basis): 2.4 h on 16 vCPUs (AMD EPYC).", "r²SCAN DFPT Γ-point phonons, permittivity and Born charges with their ground state (8 atoms, 245 k-points): 17 min on 16 vCPUs (AMD EPYC).", "Together these used 42 vCPU-hours."]}}